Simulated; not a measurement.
{"material": "amorphous Al₀.₈Mg₀.₂O₁.₄ on Ge", "family": "amorphous insulators on silicon, germanium and other cubic channels", "design": {"channel": "Ge", "host": "Al", "guest": "Mg", "share": 0.2, "nitrogen": 0}, "what": "one periodic stack of amorphous Al₀.₈Mg₀.₂O₁.₄ and Ge(001), with two interfaces", "formula": "Al52Mg13Ge88O107", "method": "A stack is periodic, with two abrupt interfaces on Ge(001), and has no native oxide, interlayer, hydrogen or fixed charge. The insulator has just enough extra anions to take the electrons of the faces' cut bonds. The insulator was melted and quenched between the faces by the learned potential PET-MAD, with every mass set to 25 u, under restraints that keep the channel whole, its back bonds free of anions, the anions apart and the film unpolarised. Then r²SCAN relaxed it for up to about eight steps at one k-point, with the channel's inner planes held, and lined up the two sides by the potentials at their atoms. The insulator's edges are medians over 6 cells of the glass alone, which PET-MAD quenched and r²SCAN relaxed. They are from PBE0 with 1/ε∞ of exact exchange, in one snapshot of PET-MAD's zero-point and 300 K vibrations. The channel's edges are HSE06's at r²SCAN's lattice, with the valence edge raised as spin–orbit coupling raises r²SCAN's. The code is our DFT code, but for the channel's lattice and spin–orbit shift and the glass's ε∞, which are VASP's.", "check_against_measurements": {"summary": "This method failed its check, against internal photoemission from one group on 12 channels and photoemission from seven groups on silicon. Between channels, a change in the insulator's conduction edge over the channel's valence edge was 0.68 eV off (root mean square), where 0.5 was allowed and predicting no change gives 0.70. A change of insulator was 0.69 eV off for electrons, against 0.64, and 0.87 for holes, against 0.92. Without silica, both were about twice as far off as predicting no change. Against internal photoemission, the conduction edges of insulators other than silica lay 0.5 eV too low on silicon, on average, and 0.5 eV too high on germanium. Barriers for holes were 0.7 eV too high on average, and Al₂O₃'s and HfO₂'s on silicon 0.9 to 2.3 eV too high. Nine of the alloy channels weren't compared, SiGe among them. The channel's gap, which the barrier for electrons subtracts, is unchecked, as are the density, the permittivity and the bonds.", "properties": {}}, "caveats": ["The potential feels no long-range field, and it sets where the ions near the interface end up, and so the interface's dipole. Melting eight pairs again in r²SCAN moved their mean barriers by up to 0.7 eV, and the standard errors leave that out.", "A stack has a gap if r²SCAN gives it over 0.3 eV at its one k-point. The others are averaged in, and the mean is unsound if they are the majority.", "By our own rule, a cell is partly crystallised if its cations' strongest Bragg peak is over half a perfect crystal's. Glassy ones have 0.15 to 0.4 of it, and some lie between.", "The hybrid's gaps of these glasses can miss those of real films by about 2 eV either way. Silica's is 9.9 eV against a measured 8.9 (Afanas'ev and Stesmans, 2000)."], "against_photoemission": "This very pair wasn't compared. In the check's Al₂O₃ on Ge, the insulator's conduction edge over the channel's valence edge is 0.58 eV above one group's measured value, and the barrier for holes is 0.48 eV above what follows from that group's gap of the insulator. This design may miss by another amount.", "this_stack": {"electron_barrier_ev": 3.146, "hole_barrier_ev": 3.219, "r2scan_gap_at_one_k_point_ev": 0.873}, "mean_of_all_stacks": {"electron_barrier_ev": 2.925, "hole_barrier_ev": 3.44, "percent_with_a_gap": 70.0}, "partly_crystallised": false, "strongest_bragg_peak_of_the_cations": 0.19, "mean_atom_of_the_channel_faces": {"bonds_to_insulator_anions": 2.062, "bonds_to_insulator_cations": 0.125, "bonds_along_the_face": 0.0, "share_with_under_four_bonds": 0.0}, "largest_force_left_ev_angstrom": 0.015, "quench_ps": 13.8, "structure_from_learned_potential": {"lattice_angstrom": [[11.361, 0.0, 0.0], [0.0, 11.361, 0.0], [0.0, 0.0, 33.713]], "sites_fractional": [["Ge", 0.9614, 0.9652, 0.4224], ["Ge", 0.2319, 0.2656, 0.422], ["Ge", 0.972, 0.4816, 0.4236], ["Ge", 0.2761, 0.7873, 0.4144], ["Ge", 0.482, 0.0117, 0.4262], ["Ge", 0.7437, 0.2698, 0.4164], ["Ge", 0.5465, 0.5607, 0.4239], ["Ge", 0.7504, 0.7666, 0.4117], ["Ge", 0.1175, 0.3883, 0.3784], ["Ge", 0.3593, 0.1336, 0.3816], ["Ge", 0.1187, 0.8844, 0.3782], ["Ge", 0.3886, 0.6377, 0.3792], ["Ge", 0.6182, 0.398, 0.3787], ["Ge", 0.8684, 0.124, 0.3811], ["Ge", 0.6171, 0.8977, 0.3786], ["Ge", 0.8759, 0.6286, 0.3782], ["Ge", 0.9988, 0.249, 0.3385], ["Ge", 0.2489, 0.0036, 0.3369], ["Ge", 0.0052, 0.75, 0.337], ["Ge", 0.2558, 0.5076, 0.3387], ["Ge", 0.4966, 0.2546, 0.3399], ["Ge", 0.751, 0.0062, 0.3364], ["Ge", 0.5054, 0.7593, 0.3362], ["Ge", 0.7528, 0.5027, 0.336], ["Ge", 0.125, 0.125, 0.2949], ["Ge", 0.375, 0.375, 0.2949], ["Ge", 0.125, 0.625, 0.2949], ["Ge", 0.375, 0.875, 0.2949], ["Ge", 0.625, 0.125, 0.2949], ["Ge", 0.875, 0.375, 0.2949], ["Ge", 0.625, 0.625, 0.2949], ["Ge", 0.875, 0.875, 0.2949], ["Ge", 0.0, 0.0, 0.2527], ["Ge", 0.25, 0.25, 0.2527], ["Ge", 0.0, 0.5, 0.2527], ["Ge", 0.25, 0.75, 0.2527], ["Ge", 0.5, 0.0, 0.2527], ["Ge", 0.75, 0.25, 0.2527], ["Ge", 0.5, 0.5, 0.2527], ["Ge", 0.75, 0.75, 0.2527], ["Ge", 0.125, 0.375, 0.2106], ["Ge", 0.375, 0.125, 0.2106], ["Ge", 0.125, 0.875, 0.2106], ["Ge", 0.375, 0.625, 0.2106], ["Ge", 0.625, 0.375, 0.2106], ["Ge", 0.875, 0.125, 0.2106], ["Ge", 0.625, 0.875, 0.2106], ["Ge", 0.875, 0.625, 0.2106], ["Ge", 0.0, 0.25, 0.1685], ["Ge", 0.25, 0.0, 0.1685], ["Ge", 0.0, 0.75, 0.1685], ["Ge", 0.25, 0.5, 0.1685], ["Ge", 0.5, 0.25, 0.1685], ["Ge", 0.75, 0.0, 0.1685], ["Ge", 0.5, 0.75, 0.1685], ["Ge", 0.75, 0.5, 0.1685], ["Ge", 0.125, 0.125, 0.1264], ["Ge", 0.375, 0.375, 0.1264], ["Ge", 0.125, 0.625, 0.1264], ["Ge", 0.375, 0.875, 0.1264], ["Ge", 0.625, 0.125, 0.1264], ["Ge", 0.875, 0.375, 0.1264], ["Ge", 0.625, 0.625, 0.1264], ["Ge", 0.875, 0.875, 0.1264], ["Ge", 0.0079, 0.9984, 0.0831], ["Ge", 0.2458, 0.2526, 0.0845], ["Ge", 0.0018, 0.5044, 0.0831], ["Ge", 0.2569, 0.7501, 0.0803], ["Ge", 0.5067, 0.995, 0.0842], ["Ge", 0.7541, 0.2444, 0.0856], ["Ge", 0.505, 0.5037, 0.0827], ["Ge", 0.7462, 0.7501, 0.082], ["Ge", 0.1314, 0.3847, 0.0405], ["Ge", 0.3734, 0.1212, 0.0475], ["Ge", 0.1418, 0.8873, 0.0376], ["Ge", 0.3974, 0.6381, 0.0361], ["Ge", 0.6372, 0.3735, 0.0447], ["Ge", 0.8769, 0.1213, 0.0433], ["Ge", 0.6223, 0.8723, 0.0373], ["Ge", 0.8793, 0.629, 0.0403], ["Ge", 0.0009, 0.2511, 0.0046], ["Ge", 0.2886, 0.0046, 0.9922], ["Ge", 0.9983, 0.7721, 0.0014], ["Ge", 0.2911, 0.4844, 0.9994], ["Ge", 0.4947, 0.2533, 0.0104], ["Ge", 0.777, 0.9814, 0.9979], ["Ge", 0.497, 0.7754, 0.9819], ["Ge", 0.7796, 0.47, 0.0006], ["O", 0.7057, 0.5154, 0.9584], ["O", 0.3053, 0.3186, 0.7201], ["Al", 0.5759, 0.3782, 0.6451], ["Al", 0.4368, 0.2236, 0.7351], ["O", 0.0388, 0.385, 0.7326], ["Al", 0.4087, 0.6696, 0.5673], ["O", 0.477, 0.6802, 0.7424], ["Al", 0.9991, 0.6495, 0.9225], ["O", 0.781, 0.3839, 0.8961], ["O", 0.1918, 0.138, 0.677], ["O", 0.4653, 0.1612, 0.6847], ["O", 0.2666, 0.5046, 0.4928], ["Al", 0.1962, 0.0254, 0.5577], ["Al", 0.3727, 0.3665, 0.9302], ["O", 0.8375, 0.6681, 0.8251], ["O", 0.655, 0.0317, 0.8304], ["O", 0.2928, 0.3449, 0.6351], ["O", 0.7148, 0.4417, 0.8173], ["Al", 0.9874, 0.6414, 0.8339], ["Al", 0.4544, 0.1191, 0.9336], ["O", 0.2242, 0.3299, 0.9203], ["Al", 0.6321, 0.6794, 0.7481], ["Al", 0.4153, 0.8681, 0.9041], ["Mg", 0.9654, 0.3013, 0.4809], ["O", 0.6299, 0.7603, 0.9557], ["O", 0.5365, 0.7069, 0.5903], ["O", 0.3751, 0.7433, 0.5204], ["Al", 0.6576, 0.4725, 0.9112], ["O", 0.4032, 0.9074, 0.9708], ["O", 0.4955, 0.5216, 0.47], ["O", 0.4697, 0.3115, 0.5144], ["Mg", 0.861, 0.366, 0.8384], ["O", 0.3205, 0.123, 0.7524], ["Al", 0.5495, 0.6626, 0.6386], ["O", 0.4704, 0.9301, 0.7918], ["Al", 0.3441, 0.4942, 0.8279], ["O", 0.1844, 0.954, 0.8077], ["Al", 0.3876, 0.5911, 0.9125], ["O", 0.6241, 0.7101, 0.8028], ["Mg", 0.3199, 0.9506, 0.7625], ["Al", 0.9165, 0.319, 0.6416], ["O", 0.9718, 0.4685, 0.6546], ["O", 0.6357, 0.5228, 0.63], ["Mg", 0.1467, 0.4542, 0.8851], ["O", 0.8258, 0.2003, 0.7562], ["O", 0.217, 0.5287, 0.6818], ["O", 0.2077, 0.726, 0.4553], ["O", 0.2815, 0.7159, 0.595], ["O", 0.1277, 0.754, 0.6666], ["O", 0.2772, 0.7525, 0.7314], ["Mg", 0.7387, 0.1764, 0.7055], ["O", 0.6763, 0.5415, 0.7353], ["Al", 0.2422, 0.0151, 0.8519], ["O", 0.7365, 0.8657, 0.8895], ["Al", 0.9979, 0.8358, 0.6439], ["O", 0.1445, 0.5593, 0.6097], ["O", 0.077, 0.8844, 0.7366], ["O", 0.9084, 0.9396, 0.7973], ["O", 0.2658, 0.5317, 0.7834], ["O", 0.026, 0.2354, 0.6124], ["O", 0.242, 0.1001, 0.6003], ["O", 0.4948, 0.5006, 0.821], ["Al", 0.263, 0.6634, 0.4976], ["O", 0.3929, 0.3562, 0.9845], ["O", 0.672, 0.6064, 0.8833], ["O", 0.4775, 0.4461, 0.6808], ["O", 0.1437, 0.8876, 0.5608], ["Mg", 0.3584, 0.1874, 0.6385], ["Al", 0.9106, 0.3697, 0.9252], ["Mg", 0.7935, 0.8141, 0.7951], ["Al", 0.6987, 0.5939, 0.8306], ["O", 0.3952, 0.6758, 0.6599], ["O", 0.9995, 0.4938, 0.9189], ["O", 0.9042, 0.8867, 0.9804], ["O", 0.2624, 0.028, 0.5087], ["Al", 0.3234, 0.4148, 0.6798], ["Al", 0.598, 0.4272, 0.717], ["O", 0.1241, 0.3828, 0.5487], ["O", 0.5281, 0.2426, 0.8233], ["O", 0.0973, 0.1663, 0.9761], ["Al", 0.857, 0.9124, 0.9227], ["O", 0.5206, 0.8284, 0.8655], ["O", 0.9006, 0.283, 0.5339], ["O", 0.021, 0.4698, 0.4747], ["O", 0.0229, 0.0129, 0.4664], ["Al", 0.9544, 0.2514, 0.7332], ["Al", 0.53, 0.0326, 0.7076], ["O", 0.0694, 0.1513, 0.7415], ["O", 0.5464, 0.1675, 0.9715], ["O", 0.1304, 0.227, 0.4624], ["O", 0.6573, 0.666, 0.4386], ["Al", 0.7439, 0.4871, 0.5938], ["O", 0.299, 0.0978, 0.9478], ["Al", 0.1557, 0.1938, 0.9273], ["Al", 0.1212, 0.4961, 0.5137], ["Al", 0.4319, 0.7686, 0.7008], ["Mg", 0.0559, 0.0207, 0.7036], ["Mg", 0.8245, 0.0928, 0.8034], ["O", 0.2811, 0.8871, 0.88], ["O", 0.3803, 0.8896, 0.4391], ["Mg", 0.3824, 0.9108, 0.4984], ["O", 0.5017, 0.0515, 0.478], ["O", 0.7586, 0.0161, 0.9486], ["O", 0.8637, 0.8295, 0.6679], ["Al", 0.5129, 0.3877, 0.5601], ["O", 0.9022, 0.2308, 0.6832], ["O", 0.4932, 0.4703, 0.9138], ["O", 0.7969, 0.3336, 0.607], ["Al", 0.2102, 0.1947, 0.7254], ["O", 0.4364, 0.2443, 0.9037], ["Al", 0.1255, 0.7468, 0.7196], ["Mg", 0.249, 0.4355, 0.5896], ["O", 0.8866, 0.3541, 0.9786], ["O", 0.0395, 0.9868, 0.6455], ["Al", 0.1388, 0.7419, 0.5727], ["Al", 0.6206, 0.9512, 0.8732], ["O", 0.1498, 0.1144, 0.8793], ["O", 0.6674, 0.4217, 0.5532], ["O", 0.3738, 0.0932, 0.8388], ["O", 0.4031, 0.5049, 0.5635], ["Al", 0.0659, 0.4968, 0.6969], ["O", 0.298, 0.3549, 0.843], ["O", 0.5272, 0.3476, 0.754], ["Al", 0.7571, 0.286, 0.5559], ["Al", 0.1184, 0.1151, 0.6326], ["O", 0.0003, 0.2504, 0.9115], ["Al", 0.339, 0.6583, 0.7671], ["O", 0.8714, 0.3555, 0.4353], ["Al", 0.4926, 0.7968, 0.8159], ["Al", 0.1328, 0.0919, 0.4893], ["Mg", 0.0963, 0.4973, 0.7757], ["O", 0.6769, 0.004, 0.6928], ["O", 0.0112, 0.4852, 0.8271], ["O", 0.4268, 0.9196, 0.7086], ["O", 0.8542, 0.8579, 0.4382], ["Al", 0.3931, 0.4151, 0.4829], ["O", 0.1367, 0.6447, 0.5298], ["O", 0.2964, 0.5199, 0.9479], ["O", 0.6602, 0.2235, 0.4562], ["Al", 0.5716, 0.1891, 0.4975], ["O", 0.3555, 0.7291, 0.8124], ["O", 0.0755, 0.7385, 0.8047], ["O", 0.7293, 0.7979, 0.741], ["Al", 0.7154, 0.7272, 0.9138], ["O", 0.9079, 0.1988, 0.8388], ["O", 0.2936, 0.5767, 0.871], ["O", 0.4181, 0.7297, 0.9305], ["O", 0.0073, 0.736, 0.6033], ["O", 0.509, 0.0002, 0.9073], ["Al", 0.9914, 0.5785, 0.6132], ["O", 0.5138, 0.3068, 0.6048], ["O", 0.3564, 0.3315, 0.4417], ["O", 0.6671, 0.3258, 0.6839], ["Al", 0.7291, 0.8523, 0.6915], ["Al", 0.5751, 0.3798, 0.8036], ["O", 0.875, 0.5492, 0.5832], ["O", 0.088, 0.1316, 0.5383], ["Al", 0.3967, 0.2412, 0.8521], ["Mg", 0.213, 0.7458, 0.8493], ["O", 0.0684, 0.6766, 0.8774], ["O", 0.6628, 0.1816, 0.538], ["O", 0.9496, 0.9932, 0.8943], ["Al", 0.0523, 0.8892, 0.7895], ["O", 0.5998, 0.758, 0.6772], ["Al", 0.0335, 0.2605, 0.5605], ["O", 0.055, 0.6138, 0.7309], ["O", 0.8679, 0.7334, 0.9245], ["Al", 0.5204, 0.0778, 0.805], ["Al", 0.9863, 0.13, 0.8767], ["O", 0.5499, 0.1163, 0.7531], ["Al", 0.2391, 0.6533, 0.644], ["O", 0.0754, 0.6976, 0.9646]]}, "structure_after_r2scan": {"lattice_angstrom": [[11.361, 0.0, 0.0], [0.0, 11.361, 0.0], [0.0, 0.0, 33.713]], "sites_fractional": [["Ge", 0.9585, 0.956, 0.4229], ["Ge", 0.2278, 0.2556, 0.4219], ["Ge", 0.9671, 0.47, 0.4238], ["Ge", 0.2696, 0.7781, 0.4149], ["Ge", 0.4741, 1.0, 0.4259], ["Ge", 0.7391, 0.2615, 0.4164], ["Ge", 0.5432, 0.5539, 0.4245], ["Ge", 0.7461, 0.7589, 0.4124], ["Ge", 0.115, 0.3816, 0.3789], ["Ge", 0.3563, 0.1265, 0.3817], ["Ge", 0.115, 0.8776, 0.3783], ["Ge", 0.386, 0.6332, 0.3799], ["Ge", 0.617, 0.3926, 0.3792], ["Ge", 0.8652, 0.1169, 0.382], ["Ge", 0.6143, 0.8913, 0.3792], ["Ge", 0.872, 0.6219, 0.3789], ["Ge", 0.9953, 0.2449, 0.3384], ["Ge", 0.2456, 0.9986, 0.3365], ["Ge", 0.0012, 0.7445, 0.3368], ["Ge", 0.253, 0.5039, 0.3386], ["Ge", 0.4939, 0.2512, 0.3396], ["Ge", 0.7475, 0.0016, 0.3362], ["Ge", 0.502, 0.7556, 0.3361], ["Ge", 0.7497, 0.4985, 0.3356], ["Ge", 0.125, 0.125, 0.2949], ["Ge", 0.375, 0.375, 0.2949], ["Ge", 0.125, 0.625, 0.2949], ["Ge", 0.375, 0.875, 0.2949], ["Ge", 0.625, 0.125, 0.2949], ["Ge", 0.875, 0.375, 0.2949], ["Ge", 0.625, 0.625, 0.2949], ["Ge", 0.875, 0.875, 0.2949], ["Ge", 0.0, 0.0, 0.2527], ["Ge", 0.25, 0.25, 0.2527], ["Ge", 0.0, 0.5, 0.2527], ["Ge", 0.25, 0.75, 0.2527], ["Ge", 0.5, 0.0, 0.2527], ["Ge", 0.75, 0.25, 0.2527], ["Ge", 0.5, 0.5, 0.2527], ["Ge", 0.75, 0.75, 0.2527], ["Ge", 0.125, 0.375, 0.2106], ["Ge", 0.375, 0.125, 0.2106], ["Ge", 0.125, 0.875, 0.2106], ["Ge", 0.375, 0.625, 0.2106], ["Ge", 0.625, 0.375, 0.2106], ["Ge", 0.875, 0.125, 0.2106], ["Ge", 0.625, 0.875, 0.2106], ["Ge", 0.875, 0.625, 0.2106], ["Ge", 0.0, 0.25, 0.1685], ["Ge", 0.25, 0.0, 0.1685], ["Ge", 0.0, 0.75, 0.1685], ["Ge", 0.25, 0.5, 0.1685], ["Ge", 0.5, 0.25, 0.1685], ["Ge", 0.75, 0.0, 0.1685], ["Ge", 0.5, 0.75, 0.1685], ["Ge", 0.75, 0.5, 0.1685], ["Ge", 0.125, 0.125, 0.1264], ["Ge", 0.375, 0.375, 0.1264], ["Ge", 0.125, 0.625, 0.1264], ["Ge", 0.375, 0.875, 0.1264], ["Ge", 0.625, 0.125, 0.1264], ["Ge", 0.875, 0.375, 0.1264], ["Ge", 0.625, 0.625, 0.1264], ["Ge", 0.875, 0.875, 0.1264], ["Ge", 0.006, 0.9983, 0.0836], ["Ge", 0.2444, 0.2525, 0.0853], ["Ge", 0.0013, 0.5027, 0.0835], ["Ge", 0.2554, 0.7492, 0.0812], ["Ge", 0.5068, 0.9932, 0.0849], ["Ge", 0.7527, 0.244, 0.0861], ["Ge", 0.5049, 0.502, 0.083], ["Ge", 0.7457, 0.748, 0.0826], ["Ge", 0.1251, 0.3781, 0.0407], ["Ge", 0.3692, 0.1175, 0.0491], ["Ge", 0.1346, 0.8813, 0.0385], ["Ge", 0.3908, 0.631, 0.0368], ["Ge", 0.632, 0.3676, 0.0444], ["Ge", 0.8701, 0.1163, 0.0438], ["Ge", 0.6167, 0.8645, 0.038], ["Ge", 0.8746, 0.6229, 0.0404], ["Ge", 0.9924, 0.2461, 0.0056], ["Ge", 0.2822, 0.9973, 0.996], ["Ge", 0.9926, 0.7648, 0.0021], ["Ge", 0.2859, 0.4738, 0.0018], ["Ge", 0.4896, 0.2445, 0.0107], ["Ge", 0.77, 0.9729, 0.0001], ["Ge", 0.4859, 0.7651, 0.9839], ["Ge", 0.773, 0.4645, 0.0009], ["O", 0.6964, 0.5064, 0.9589], ["O", 0.2847, 0.2987, 0.7218], ["Al", 0.5563, 0.3584, 0.6468], ["Al", 0.4166, 0.2051, 0.7356], ["O", 0.0204, 0.3675, 0.7345], ["Al", 0.3946, 0.653, 0.5693], ["O", 0.4583, 0.6665, 0.7437], ["Al", 0.9874, 0.6416, 0.9228], ["O", 0.767, 0.3717, 0.8977], ["O", 0.1629, 0.1188, 0.6804], ["O", 0.4477, 0.1445, 0.6849], ["O", 0.2618, 0.4909, 0.4932], ["Al", 0.1874, 0.0101, 0.5586], ["Al", 0.3596, 0.3553, 0.9315], ["O", 0.8214, 0.6495, 0.8255], ["O", 0.6362, 0.0178, 0.8315], ["O", 0.2749, 0.3252, 0.6363], ["O", 0.697, 0.4248, 0.8186], ["Al", 0.9718, 0.6278, 0.8345], ["Al", 0.4409, 0.1056, 0.9344], ["O", 0.2111, 0.3183, 0.9227], ["Al", 0.614, 0.6633, 0.7478], ["Al", 0.4003, 0.8522, 0.9025], ["Mg", 0.9599, 0.2896, 0.4816], ["O", 0.6173, 0.7452, 0.9576], ["O", 0.521, 0.6913, 0.5928], ["O", 0.3663, 0.7278, 0.5223], ["Al", 0.6437, 0.4612, 0.9121], ["O", 0.3945, 0.898, 0.9779], ["O", 0.4925, 0.5096, 0.4703], ["O", 0.4621, 0.2984, 0.5149], ["Mg", 0.8428, 0.3496, 0.8395], ["O", 0.3017, 0.1035, 0.7537], ["Al", 0.532, 0.6425, 0.6405], ["O", 0.4513, 0.9145, 0.793], ["Al", 0.3277, 0.4819, 0.8298], ["O", 0.1648, 0.9351, 0.8096], ["Al", 0.3719, 0.581, 0.9145], ["O", 0.6078, 0.6938, 0.8031], ["Mg", 0.3034, 0.9307, 0.7616], ["Al", 0.9048, 0.2984, 0.6427], ["O", 0.9567, 0.4485, 0.6555], ["O", 0.6169, 0.5018, 0.6315], ["Mg", 0.1309, 0.4318, 0.8834], ["O", 0.8057, 0.1853, 0.7575], ["O", 0.1989, 0.5096, 0.6836], ["O", 0.204, 0.7153, 0.4561], ["O", 0.2659, 0.6968, 0.5965], ["O", 0.1098, 0.7346, 0.6677], ["O", 0.257, 0.7404, 0.7334], ["Mg", 0.7213, 0.1592, 0.7066], ["O", 0.6558, 0.5238, 0.7365], ["Al", 0.2249, 0.0013, 0.8525], ["O", 0.7207, 0.8537, 0.8917], ["Al", 0.9822, 0.8177, 0.6442], ["O", 0.1292, 0.5387, 0.6111], ["O", 0.0552, 0.8695, 0.7368], ["O", 0.8894, 0.9228, 0.7987], ["O", 0.2491, 0.5168, 0.7851], ["O", 0.0144, 0.217, 0.6131], ["O", 0.2318, 0.0825, 0.6021], ["O", 0.4784, 0.484, 0.8229], ["Al", 0.2553, 0.6496, 0.4983], ["O", 0.3835, 0.3454, 0.9862], ["O", 0.6585, 0.5944, 0.8842], ["O", 0.4575, 0.4253, 0.6822], ["O", 0.1358, 0.8721, 0.5608], ["Mg", 0.3578, 0.176, 0.6346], ["Al", 0.8986, 0.3618, 0.9255], ["Mg", 0.7786, 0.7947, 0.7947], ["Al", 0.6814, 0.5777, 0.8311], ["O", 0.3775, 0.6562, 0.6615], ["O", 0.9873, 0.4859, 0.9193], ["O", 0.896, 0.8789, 0.9826], ["O", 0.2591, 0.0152, 0.5106], ["Al", 0.3029, 0.3939, 0.6814], ["Al", 0.5784, 0.4088, 0.7183], ["O", 0.1142, 0.366, 0.5487], ["O", 0.5098, 0.2269, 0.8243], ["O", 0.0824, 0.157, 0.9767], ["Al", 0.8419, 0.8999, 0.9245], ["O", 0.5066, 0.8123, 0.8656], ["O", 0.8911, 0.2679, 0.5345], ["O", 0.0166, 0.4574, 0.4749], ["O", 0.0261, 0.9961, 0.4666], ["Al", 0.936, 0.2342, 0.735], ["Al", 0.5129, 0.0162, 0.7077], ["O", 0.0484, 0.1332, 0.7455], ["O", 0.5346, 0.1569, 0.9715], ["O", 0.1273, 0.2144, 0.4625], ["O", 0.6516, 0.6608, 0.4397], ["Al", 0.7295, 0.4668, 0.5965], ["O", 0.2872, 0.0845, 0.9506], ["Al", 0.1421, 0.1825, 0.9282], ["Al", 0.1164, 0.4803, 0.514], ["Al", 0.4148, 0.7521, 0.7013], ["Mg", 0.0314, 0.0081, 0.7038], ["Mg", 0.8067, 0.077, 0.8045], ["O", 0.2644, 0.874, 0.8807], ["O", 0.3746, 0.8787, 0.4401], ["Mg", 0.3767, 0.8959, 0.4995], ["O", 0.4975, 0.0409, 0.4771], ["O", 0.744, 0.0024, 0.9509], ["O", 0.8473, 0.8119, 0.6682], ["Al", 0.4999, 0.3707, 0.5615], ["O", 0.8875, 0.2102, 0.6845], ["O", 0.48, 0.4599, 0.9159], ["O", 0.785, 0.3136, 0.6082], ["Al", 0.189, 0.175, 0.728], ["O", 0.42, 0.2312, 0.9047], ["Al", 0.1052, 0.7309, 0.7207], ["Mg", 0.2349, 0.4177, 0.591], ["O", 0.8789, 0.3486, 0.9795], ["O", 0.0244, 0.9677, 0.645], ["Al", 0.1266, 0.7273, 0.5729], ["Al", 0.6046, 0.9363, 0.874], ["O", 0.135, 0.1014, 0.8809], ["O", 0.6541, 0.4026, 0.5557], ["O", 0.3557, 0.0793, 0.8403], ["O", 0.391, 0.4877, 0.5661], ["Al", 0.0473, 0.4786, 0.6984], ["O", 0.2796, 0.3421, 0.8449], ["O", 0.5071, 0.3297, 0.7553], ["Al", 0.7474, 0.2689, 0.5567], ["Al", 0.1066, 0.0959, 0.6338], ["O", 0.9881, 0.2423, 0.9115], ["Al", 0.3199, 0.6437, 0.7681], ["O", 0.8671, 0.3453, 0.4358], ["Al", 0.4768, 0.7806, 0.8159], ["Al", 0.1312, 0.08, 0.4899], ["Mg", 0.0798, 0.4812, 0.7769], ["O", 0.6601, 0.9861, 0.6934], ["O", 0.0011, 0.4714, 0.8299], ["O", 0.4109, 0.9024, 0.709], ["O", 0.8503, 0.8501, 0.4386], ["Al", 0.3894, 0.4033, 0.4828], ["O", 0.1289, 0.6287, 0.5303], ["O", 0.2856, 0.509, 0.9508], ["O", 0.6547, 0.2188, 0.4566], ["Al", 0.566, 0.1775, 0.4971], ["O", 0.3395, 0.712, 0.8139], ["O", 0.0571, 0.7226, 0.8037], ["O", 0.7133, 0.7802, 0.7412], ["Al", 0.7023, 0.7139, 0.9153], ["O", 0.8906, 0.1832, 0.8401], ["O", 0.2778, 0.5624, 0.8733], ["O", 0.4026, 0.7216, 0.9327], ["O", 0.9953, 0.7188, 0.6033], ["O", 0.4924, 0.9829, 0.909], ["Al", 0.9774, 0.5613, 0.6142], ["O", 0.4957, 0.2857, 0.606], ["O", 0.3533, 0.3188, 0.442], ["O", 0.6486, 0.3078, 0.6852], ["Al", 0.7126, 0.8347, 0.6917], ["Al", 0.5568, 0.3635, 0.8045], ["O", 0.8572, 0.5341, 0.5859], ["O", 0.0813, 0.1173, 0.5386], ["Al", 0.3789, 0.2274, 0.8531], ["Mg", 0.193, 0.7387, 0.8483], ["O", 0.0497, 0.6741, 0.8773], ["O", 0.6544, 0.1644, 0.5381], ["O", 0.9348, 0.9836, 0.8971], ["Al", 0.0332, 0.8742, 0.7896], ["O", 0.5826, 0.7382, 0.6789], ["Al", 0.0234, 0.2438, 0.5613], ["O", 0.0364, 0.5966, 0.7318], ["O", 0.854, 0.7232, 0.9272], ["Al", 0.5018, 0.0625, 0.8055], ["Al", 0.9713, 0.1182, 0.878], ["O", 0.5309, 0.099, 0.7535], ["Al", 0.2213, 0.6334, 0.6453], ["O", 0.0661, 0.6914, 0.9644]]}, "definitions": "The barrier for holes is the channel's valence edge less the insulator's, and that for electrons is the insulator's conduction edge less the channel's. By our own rule, the glass's valence edge passes over one filled level for every 20 anions, which in oxides usually puts it 0.2 to 0.7 eV under the highest, and with nitrogen can put it further. Its conduction edge passes over up to as many empty levels that are spread over fewer than ten atoms.", "run_times": ["r²SCAN and HSE06 on the channel's crystal in our DFT code (8 atoms): 44 s on 16 vCPUs (Intel Xeon).", "melt, quench and vibrations of the glass with PET-MAD, 6 runs (120 atoms): 1,024 to 1,135 s each on 4 vCPUs (Intel Xeon).", "r²SCAN relaxation of the glass in our DFT code, 6 runs (120 atoms): 125 to 513 s each on 16 vCPUs (AMD EPYC, Intel Xeon).", "levels of the glass in our DFT code, once with HSE06 and twice with dielectric-dependent PBE0, 6 runs (120 atoms): 179 to 343 s each on 16 vCPUs (AMD EPYC, Intel Xeon).", "melt and quench of the insulator on the channel with PET-MAD, 10 runs (260 atoms): 625 to 1,702 s each on 16 vCPUs (AMD EPYC, Intel Xeon).", "r²SCAN relaxation of the stack in our DFT code, 10 runs (260 atoms): 230 to 518 s each on 16 vCPUs (AMD EPYC, Intel Xeon)."]}